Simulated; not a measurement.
{"formula": "MgTi5Zn6", "space_group": "Immm", "property": "magnetic moments under pressure", "method": {"name": "r²SCAN, from cells of slightly less and more volume with the shape and atoms relaxed, at 0 K", "program": "dft", "known_error": "In our tests of r²SCAN on three strongly magnetic metals, the net moment's fall with pressure was within 12% of the measured one in two of them, but three times too small in YFe₂, and in 29 crystals whose d ln m/d ln V was 1 or more, another meta-GGA found no magnetic order in half, and typically differed by a factor of two in the rest."}, "notes": ["The remaining notes are on the crystal's structure and ground state.", "r²SCAN can give a metal moments that are too large, or that the real one lacks, and can choose the wrong order."], "caution": "The crystal's structure or ground state is in some doubt; see the notes after the results.", "values": {"log_moment_slope_with_log_volume": 1.08, "hydrostatic_bulk_modulus_GPa": 103}, "structure": {"cell": {"a": 4.027, "b": 7.626, "c": 12.185}, "sites": [["Mg", "2a", 0, 0, 0], ["Ti", "2d", 0.5, 0, 0.5], ["Ti", "4i", 0, 0, 0.3367], ["Ti", "4j", 0.5, 0, 0.175], ["Zn", "4h", 0, 0.253, 0.5], ["Zn", "8l", 0, 0.248, 0.1671]], "relaxed_in": "r²SCAN", "starting_structure": "a calculated one from the Alexandria database"}, "ground_state": {"method": "r²SCAN", "program": "dft", "energy_above_hull_meV_per_atom": 36, "magnetic_order": "antiferromagnetic"}, "notes_on_the_results": {"notes": ["With 2% less and more volume (steps of 0.02 in ln V), and the shape and atoms relaxed, in the same magnetic order, the pressure changes by +2.16 and −1.98 GPa, which is a bulk modulus of 103 GPa. Each 1% of volume changes a by 0.31%, b by 0.36% and c by 0.33%.", "The integral of the spin density's size, which is 0.43 μB per atom, changes by −2.11% when squeezed and by +2.19% when stretched, so d ln m/d ln V is 1.08.", "The remaining notes are on the crystal's structure and ground state.", "The crystal's relaxation moved far from the starting structure."]}, "run_times": {"this_property": ["r²SCAN relaxation in a fixed cell, 8 runs (24 atoms, 240 k-points, spin-polarised): from 30 s (2 steps) to 75 s (1 step) on 16 vCPUs, summing to 8.0 min."]}}